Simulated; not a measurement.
{"formula": "WNi4", "space_group": "I4/m", "property": "lattice thermal conductivity", "of": {"temperature_K": 600}, "method": {"name": "the phonons' Boltzmann equation with three-phonon, four-phonon and isotope scattering but none by electrons, and wave-like tunnelling between branches, on forces from r²SCAN", "program": "The DFT code, phono3py 4.13 and FourPhonon 1.3, with our own scripts for the force constants", "known_error": "In our test on six metals, against the lattice's part in published calculations that have the electrons' scattering, three came within 15% and three were about 2 to 4 times too high, and four carbides and nitrides that we checked for their high values were 4 to 9 times too high."}, "notes": ["The conductivity is a mean over directions, for the perfect lattice as it is at 0 K, whether or not that survives to this temperature.", "The force constants were fitted to the forces in 138 randomly displaced supercells, without the long-range forces of Born charges, which need a gap.", "In r²SCAN the crystal has no gap, or one of under 0.1 eV. Heat that electrons carry, which is most of a good metal's, is left out, and so is their scattering of phonons. In our test, InAs, InSb and black phosphorus, whose calculated gaps are under 0.1 eV, came within 13% of their measured conductivities. Cu, TiC and θ-TaN came within 15% of the lattice's part in published calculations that have that scattering, but W was 4 times as high. Al was about 2 to 3.5 times as high as published even without it.", "The strongest bonds set the cubic forces' share, which says little of a loosely held atom.", "The carriers' medians are weighted by the heat that each mode carries, and that of the free path needn't be the product of the other two. These medians follow whichever modes still carry the heat, so more scattering can raise them.", "Branches are counted from the lowest at each wavevector.", "The phonons' mesh has 2,430 wavevectors, and a listed mode's share of the heat is that of all its equivalent wavevectors together. The modes nearest Γ also stand for the longer waves that the mesh misses, so their shares, and those of the lowest frequencies, depend on the mesh.", "Tunnelling between branches is in the conductivity, and is left out of the shares of the heat and of the medians. Tunnelling isn't calculated again for any figure in grains, with one isotope or without four-phonon scattering.", "The grains' walls are taken to scatter every phonon.", "The heat capacity and the diffusivity too are the vibrations' alone.", "The supercells' electrons are smeared by 0.2 eV, which weakens any anomaly that comes from the Fermi surface.", "Wavevectors q are in the reciprocal axes of the conventional cell.", "The values leave out spin–orbit coupling."], "structure": {"cell": {"a": 5.685, "c": 3.514}, "sites": [["W", "2a", 0, 0, 0], ["Ni", "8h", 0.1989, 0.4006, 0]], "relaxed_in": "r²SCAN", "starting_structure": "a measured one from the Crystallography Open Database"}, "values": {"conductivity_W_per_m_K": 5.3, "conductivity_by_axis_W_per_m_K": {"a": 5.2, "b": 5.2, "c": 5.7}, "isotopically_pure_conductivity_W_per_m_K": 5.5, "conductivity_in_100_nm_grains_W_per_m_K": 4.5, "lattice_thermal_diffusivity_mm2_per_s": 1.5, "isochoric_heat_capacity_MJ_per_m3_K": 3.57, "heat_carriers": {"median_free_path_nm": 8.0, "median_speed_km_per_s": 2.7, "median_lifetime_ps": 3.2, "percent_of_heat_capacity_that_carries_half_the_heat": 2.7}, "frequency_below_which_heat_is_carried_cm-1": {"50%": 100, "90%": 215}, "percent_of_heat_by_frequency_cm-1": {"0 to 25": 6, "25 to 50": 13, "50 to 75": 14, "75 to 100": 16, "100 to 125": 19, "125 to 150": 6, "150 to 175": 4, "175 to 200": 6, "200 to 225": 7, "225 to 250": 5, "over 250": 2}, "percent_of_heat_by_branch": {"1": 25, "2": 20, "3": 30, "4": 2, "5": 2, "6": 3, "7 to 15": 19}, "modes_that_carry_the_most_heat": [{"branch": 3, "at": "q = (1/9, 0, 0)", "equivalent_wavevectors": 4, "frequency_cm-1": 36, "speed_km_per_s": 5.6, "lifetime_ps": 22, "percent_of_heat": 3.0}, {"branch": 3, "at": "q = (0, 0, 1/15)", "equivalent_wavevectors": 2, "frequency_cm-1": 33, "speed_km_per_s": 5.2, "lifetime_ps": 36, "percent_of_heat": 2.1}, {"branch": 1, "at": "q = (1/9, 0, 0)", "equivalent_wavevectors": 4, "frequency_cm-1": 20, "speed_km_per_s": 3.8, "lifetime_ps": 30, "percent_of_heat": 2.0}, {"branch": 3, "at": "q = (1/9, 0, 1/15)", "equivalent_wavevectors": 8, "frequency_cm-1": 54, "speed_km_per_s": 5.8, "lifetime_ps": 7.7, "percent_of_heat": 1.9}, {"branch": 3, "at": "q = (1/9, 1/9, 1/15)", "equivalent_wavevectors": 8, "frequency_cm-1": 67, "speed_km_per_s": 5.7, "lifetime_ps": 5.9, "percent_of_heat": 1.3}, {"branch": 3, "at": "q = (1/9, 1/9, 0)", "equivalent_wavevectors": 4, "frequency_cm-1": 53, "speed_km_per_s": 5.6, "lifetime_ps": 10, "percent_of_heat": 1.2}, {"branch": 2, "at": "q = (1/9, 0, 1/15)", "equivalent_wavevectors": 8, "frequency_cm-1": 31, "speed_km_per_s": 3.6, "lifetime_ps": 12, "percent_of_heat": 1.2}, {"branch": 1, "at": "q = (1/9, 0, 1/15)", "equivalent_wavevectors": 8, "frequency_cm-1": 20, "speed_km_per_s": 2.3, "lifetime_ps": 27, "percent_of_heat": 1.1}], "heat_capacity_weighted_anharmonic_linewidth_percent_of_frequency": 1.5, "cubic_forces_at_classical_thermal_displacements_percent_of_harmonic": 20, "four_phonon_percent_of_heat_carrying_phonons_scattering": 10, "tunnelling_percent_of_conductivity": 4}, "ground_state": {"method": "r²SCAN", "program": "dft", "energy_above_hull_meV_per_atom": 0, "magnetic_order": "none"}, "notes_on_the_results": {"notes": ["The conductivity would be 14% higher without four-phonon scattering, and 1% lower in the relaxation-time approximation.", "Our own correction for the longest sound waves, which phono3py's mesh samples poorly, gives 7% of the conductivity.", "A separate calculation of its harmonic spectrum, by frozen waves, found no imaginary mode at its own wavevectors."]}, "run_times": {"this_property": ["Drawing of randomly displaced supercells: 1 s on 4 vCPUs (Intel Xeon).", "r²SCAN single point, 138 runs: from 16 s (20 atoms, 72 k-points) to 2.2 min (30 atoms, 100 k-points) on 16 vCPUs, summing to 97 min.", "r²SCAN single point, 4 runs (20 atoms, 4×4×4 k-mesh): 51 to 65 s each on 4 vCPUs (AMD EPYC), summing to 4.0 min.", "phono3py and FourPhonon, phonon Boltzmann transport with three-phonon scattering and randomly sampled four-phonon processes, after a fit of force constants to given forces (5 atoms, 2,430 three-phonon q-points): 4.0 min on 16 vCPUs (AMD EPYC).", "Together these used 27 vCPU-hours."]}}